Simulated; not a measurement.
{"property": "binding energies and charge levels of a defect pair", "host": "SiGe, ordered as zinc blende (the real alloy is random)", "formula": "SiGe", "space_group": "F-43m", "defect": "an interstitial O next to an interstitial O", "symbol": "O_i–O_i", "method": "The defects' values and the gaps are calculated by DFT, and not measured. The main ones are the hybrid HSE06's, with r²SCAN's beside them where those were obtained. The program is the DFT code (and for some runs version 0.2.0), a plane-wave PAW code, at 420 eV, with one mean-value k-point in each supercell. In every functional the cell is held at r²SCAN's lattice, and the host's sites and the distances between them are r²SCAN's. At each charge r²SCAN relaxed many starts in the small cell (sites, bonds made or broken, spins and random moves), and the best of those in the main cell. HSE06 then relaxed the best few at the charges that might be stable, with further starts where a carrier might settle on one atom. In the main cell the lowest states' energies add r²SCAN's change from that k-point to a 2×2×2 mesh. Charged cells have Kumagai and Oba's correction (Phys. Rev. B 89, 195205), by our own code, with the static permittivity. Band edges are the perfect crystal's in the same functional, a hybrid's from a coarse mesh plus r²SCAN's change to a fine one, and they aren't shifted to the measured gap. As a check of the size, r²SCAN's lowest structures were relaxed again in the large cell. There is no spin–orbit coupling, dispersion term or vibrational energy. Each run's spin is collinear and fixed. Open shells with no net spin were tried only on dangling bonds in a covalent crystal, or where some moments had turned over by themselves. Holes on separate anions were mostly tried only with parallel spins, so their net spin is undecided.", "known_error": "Against 60 measured levels of pairs, most of them in Si and none a deep one in an oxide, this method's HSE06 missed by 0.09 eV on average and by at most 0.42, so close levels or spins may be in the wrong order, and 14 of the 60 came out metastable or at or beyond a band's edge. Against 18 measured binding energies HSE06 missed by 0.21 eV on average and by at most 0.74, nearly always binding too strongly. Other functionals' values weren't checked against measurements. Levels in wide-gap oxides and nitrides are probably less sure, since they move with the share of exact exchange. The large cell moved about 95% of r²SCAN's levels and bindings by 0.09 eV or less, though it tends to move a layered host's further. Searching 61 defects again, with three times the random moves, found a lower state in HSE06 for 5 of them, by 0.2 to 0.5 eV, and at 7 of 183 stable charges.", "definitions": "The two parts are nearest neighbours of their kinds of site, and an interstitial lies beside its partner or on an atom beside it. A binding energy is the separate parts' energy less the pair's, so it's positive where they attract. At a fixed charge the parts share it in the cheapest way that their counted states allow, which may leave a hole (h⁺) or an electron (e⁻) to the crystal. At a given Fermi level each has its own stable charge, and electrons come and go at that level. A neutral defect is the lowest of its neutral state and its charged ones with their carriers given to the crystal, at the band's edge or self-trapped. Each charge has the lowest sites, shape and spin that were found for it, so a level may join states on unlike sites. Levels are thermodynamic. Stable charges, structures and unlabelled values are HSE06's. A level at or just beyond an edge is of a localised state, and may lie inside the real gap, above all where HSE06's is too narrow. Another functional's values are for the same charges, from its own valence band, and may lie outside its own gap. They're left out where no such state was obtained in it, or its lowest isn't counted. A state isn't counted if a carrier has over 30% of its weight spread on the far half of the atoms, so shallow, hydrogen-like levels are missing, and such a donor or acceptor shows as charged across the gap. Nor is one in which the host breaks down at an extreme charge, by joining its anions with more holes than the parts bring or by further atoms leaving their sites, though most that have a milder charge's shape do count, as do most pairs with v_O at +2. Such states weren't searched in full. A state's energy is its cell's less the perfect cell's, with its electrons exchanged at the valence band's top and no reservoir for its atoms. Its nearest atoms are in Å from its middle. An atom's moment is the spin in its share of the cell, which can be a neighbour's dangling bond's. A small v is a vacancy.", "notes_with_values_in_HSE06_unless_they_name_another_method": ["Some of these results are doubtful; see the notes after them."], "band_gap_eV": {"HSE06": 1.1, "r2SCAN": 0.77}, "binding_energies": {"at_fixed_charge": [{"reaction": "O_i(0) + O_i(0) → O_i–O_i(0)", "binding_eV": {"HSE06": 0.58, "r2SCAN": 0.58, "r2SCAN_in_the_large_cell": 0.55}}], "by_fermi_level_in_HSE06": [{"fermi_level": "the valence band's top", "reaction": "O_i(0) + O_i(0) → O_i–O_i(0)", "binding_eV": {"HSE06": 0.58}}, {"fermi_level": "mid-gap", "reaction": "O_i(0) + O_i(0) → O_i–O_i(0)", "binding_eV": {"HSE06": 0.58}}, {"fermi_level": "the conduction band's bottom", "reaction": "O_i(0) + O_i(0) → O_i–O_i(0)", "binding_eV": {"HSE06": 0.58}}], "between_neutral_defects_in_HSE06": {"binding_eV": {"HSE06": 0.58}, "with_their_carriers_in_the_crystal": []}}, "stable_charges_in_HSE06": [0], "charge_transition_levels": [], "levels_at_or_just_beyond_an_edge_in_HSE06": [{"transition": "(+2/0)", "above_valence_band_eV": {"HSE06": -0.1}, "below_conduction_band_in_HSE06_eV": 1.19}], "parts_alone": {"O_i": {"stable_charges_in_HSE06": [0], "charge_transition_levels": []}}, "states": [{"method": "HSE06, with r²SCAN's change to the finer mesh in its energy", "charge": 2, "stable_for_fermi_levels_eV": null, "net_spin_μB": 0, "structure": "One O lies between the sites, with 2 Si at 1.71 to 1.75 Å and 1 Ge at 2.08 Å. One O lies between the sites, with 1 Si at 1.72 Å and 2 Ge at 1.87 to 2.06 Å. One Ge lies 0.72 Å from a 4-fold site of Si, with 2 O at 1.87 to 2.08 Å, 2 Ge at 2.40 Å and 1 Si at 2.76 Å. One Si lies 0.65 Å from a 4-fold site of Ge, with 2 O at 1.71 to 1.72 Å, 2 Si at 2.32 Å and 1 Ge at 2.76 Å.", "energy_eV": {"HSE06": -1133.447}, "of_which_Kumagai_Oba_correction_eV": 0.446}, {"method": "HSE06, with r²SCAN's change to the finer mesh in its energy", "charge": 0, "stable_for_fermi_levels_eV": [0.0, 1.1], "net_spin_μB": 0, "structure": "One O lies between the sites, with 1 Si at 1.61 Å and 1 Ge at 1.80 Å. One O lies between the sites, with 1 Si at 1.61 Å and 1 Ge at 1.82 Å. Those two atoms are 2.52 Å apart.", "energy_eV": {"HSE06": -1133.645}, "of_which_Kumagai_Oba_correction_eV": 0, "nearest_atoms": ["O -0.60 -0.79 -0.78", "O 0.60 0.79 0.78", "Si 0.88 -0.34 -0.33", "Ge -1.19 -1.99 -1.98", "Ge -1.06 1.30 1.32", "Si 0.44 2.58 2.60", "Ge 2.02 0.98 -1.91", "Ge 2.02 -1.92 1.00", "Si -2.40 -0.42 -3.28", "Si -2.40 -3.29 -0.41", "Ge 1.84 3.76 1.02", "Ge 1.84 1.01 3.77", "Si 3.25 2.37 -0.39", "Si 3.25 -0.40 2.39"], "next_state_found": {"method": "HSE06, with r²SCAN's change to the finer mesh in its energy", "higher_by_eV": {"HSE06": 0.23}, "net_spin_μB": 0, "structure": "One O lies between the sites, with 1 Si at 1.63 Å and 1 Ge at 1.77 Å. One O lies between the sites, with 1 Si at 1.63 Å and 1 Ge at 1.77 Å. Those two atoms are 2.56 Å apart."}}, {"method": "HSE06, with r²SCAN's change to the finer mesh in its energy", "charge": -1, "stable_for_fermi_levels_eV": null, "net_spin_μB": 1, "structure": "One O lies between the sites, with 2 Si at 1.64 to 1.74 Å. One O lies between the sites, with 1 Si at 1.63 Å and 1 Ge at 1.87 Å. Those two atoms are 2.58 Å apart. Its largest moments, in μB, are 0.45 on Ge.", "energy_eV": {"HSE06": -1131.875}, "of_which_Kumagai_Oba_correction_eV": 0.054}, {"method": "HSE06, with r²SCAN's change to the finer mesh in its energy", "charge": -2, "stable_for_fermi_levels_eV": null, "net_spin_μB": 0, "structure": "One O lies between the sites, with 2 Si at 1.70 to 1.71 Å. One O lies between the sites, with 1 Si at 1.64 Å and 1 Ge at 1.82 Å. Those two atoms are 2.53 Å apart.", "energy_eV": {"HSE06": -1131.108}, "of_which_Kumagai_Oba_correction_eV": 0.285}], "search": {"charges_tried": [-4, -3, -2, -1, 0, 1, 2, 3, 4], "r2SCAN_relaxations_in_the_small_cell": 531, "r2SCAN_relaxations_in_the_main_cell": 37, "HSE06_relaxations": 9}, "host_crystal": {"lattice": "relaxed in r²SCAN", "primitive_cell_Å": ["2.7725 -2.7725 0.0000", "-2.7725 0.0000 -2.7724", "2.7725 2.7725 0.0000"], "atoms_Å": ["Ge 2.7725 2.7725 0.0000", "Si 1.3863 -1.3863 -1.3862"], "static_permittivity_in_r2SCAN_xx_yy_zz": [13.0, 13.0, 13.0], "supercells": {"small": {"atoms": 64, "nearest_image_Å": 11.1}, "main": {"atoms": 216, "nearest_image_Å": 16.6, "matrix": [[3, 6, 3], [3, 0, 3], [3, 0, -3]], "k_point": [0.23, -0.23, -0.25]}, "large": {"atoms": 512, "nearest_image_Å": 22.2}}}, "notes_on_the_results": {"notes_with_values_in_HSE06_unless_they_name_another_method": ["O_i–O_i(+2) is metastable: in r²SCAN the same atoms are 0.72 eV lower as another defect, which isn't counted and wasn't itself searched. There: One Si lies 0.65 Å from a 4-fold site of Ge, with 2 O at 1.73 to 1.76 Å, 2 Si at 2.31 to 2.60 Å and 1 Ge at 2.34 Å. One O lies between the sites, with 2 Si at 1.70 to 1.73 Å and 1 Ge at 2.19 Å. One O lies between the sites, with 3 Si at 1.76 to 1.82 Å. One Ge lies on a 4-fold site of Si, with 1 Si at 2.34 Å and 3 Ge at 2.43 to 2.45 Å. Of the host's other atoms, these have drawn apart: Ge–Si from 2.40 to 3.38 Å.", "O_i–O_i(+2) has more of the host's atoms off their sites than at 0, so its further carriers may be held by the rearranged host as much as by the defect."]}, "run_times": ["search of many r²SCAN relaxations, four at a time, in the small cell, 12 runs (65 to 66 atoms): 710 to 2,127 s each on 16 vCPUs (AMD EPYC).", "r²SCAN relaxation, in the main cell, 38 runs: 5 to 14 s each on one H100.", "HSE06 band edges, in the primitive cell (2 atoms): 12 s on 32 vCPUs (AMD EPYC).", "r²SCAN band edges, in the primitive cell, 2 runs (2 atoms): 7 to 19 s each on 32 vCPUs (AMD EPYC).", "HSE06 relaxation, in the main cell, 10 runs: 10 to 3,353 s each on one H100.", "r²SCAN single point, in the main cell on 2×2×2 k-points, 18 runs: 7 to 13 s each on one H100.", "r²SCAN single point, in the main cell, 7 runs: 4 to 6 s each on one H100.", "r²SCAN relaxation, in the large cell, 4 runs: 13 to 20 s each on one H100."]}